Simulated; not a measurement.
{"formula": "Ba3ZrS5", "space_group": "I4/mcm", "property": "band gap", "method": {"name": "HSE06, without phonons or spin–orbit coupling, but for the values that name the coupling", "program": "dft", "known_error": "In our tests on 150 semiconductors to which it gave 1 to 4 eV, HSE06 missed the measured gap by 0.3 eV on average, and was up to about 1 eV too narrow in ionic ones."}, "notes": ["Coordinates of k are in the reciprocal axes of the conventional cell."], "values": {"band_gap_eV": 2.34, "gap_type": "direct", "valence_top_at": "zone-boundary point k = (0, 0, 1)", "conduction_bottom_at": "zone-boundary point k = (0, 0, 1)", "least_direct_gap_eV": 2.34, "band_gap_with_spin_orbit_eV": 2.34}, "structure": {"cell": {"a": 8.427, "c": 14.468}, "sites": [["Ba", "4a", 0, 0, 0.25], ["Ba", "8h", 0.1602, 0.6602, 0], ["Zr", "4b", 0, 0.5, 0.25], ["S", "4c", 0, 0, 0], ["S", "16l", 0.1566, 0.6566, 0.3514]], "relaxed_in": "r²SCAN+rVV10", "starting_structure": "a calculated one from the Alexandria database"}, "ground_state": {"method": "r²SCAN+rVV10", "program": "dft", "energy_above_hull_meV_per_atom": 63, "band_gap_eV": 1.81, "magnetic_order": "none"}, "notes_on_the_results": {"notes": ["The conduction bands are as low at the zone-boundary point k = (0.5, 0.5, 0), to within 0.01 eV.", "Spin–orbit coupling doesn't change the gap in r²SCAN on this structure, and so is taken not to change HSE06's."]}, "run_times": {"this_property": ["HSE06 single point with band energies (18 atoms, 16 k-points, bands at 2 k-points): 2.1 min on 16 vCPUs (Intel Xeon).", "r²SCAN single point, 2 runs (18 atoms): 4 s (16 k-points) and 8 s (75 k-points) on 4 vCPUs (AMD EPYC).", "r²SCAN single point with band energies, 2 runs (18 atoms, 16 k-points): 7 s (bands at 28 k-points) and 16 s (bands at 37 k-points) on 16 vCPUs.", "r²SCAN+SOC single point with band energies (18 atoms, 16 k-points, with a search for the band edges): 4.9 min on 16 vCPUs (Intel Xeon).", "Together these used 2.0 vCPU-hours.", "Of these, the runs added for a study of the band edges with spin–orbit coupling used 86 vCPU-minutes."]}}